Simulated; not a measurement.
{"material": "amorphous SiO₂/largely crystalline HfO₂ with an oxide layer of 75% Ga and 25% Tl", "family": "dipole layers between amorphous silica and largely crystalline hafnia", "design": {"dopant": "Tl", "codopant": "Ga", "share": 75}, "added_cations_1e14_per_cm2": {"Ga": 5.44, "Tl": 1.81}, "method": "Learned potentials made this structure. NEP89 quenched the two films, and PET-MAD relaxed them, and then, with every mass set to 25 u, melted the middle of the stack at 5000 K, held it at 3200 K for 4.5 ps, cooled it to 1400 K in 9 ps and then to 100 K, and relaxed it. r²SCAN at 500 eV (PAW, Γ point, dipole correction) then relaxed it for up to 12 steps, towards 0.12 eV/Å. Atoms tagged 0 stayed where the potentials put them, and those tagged 2 moved as one body. The undoped stacks' and crystalline oxides' values were calculated beforehand in the DFT code, with the same PAW files. A threshold shift is the vacuum step of a blank, which is the same stack with a layer of HfO₂, less this stack's.", "check_against_measurements": "This method missed its check: for six elements, differences between mean shifts were 0.32 V off, where 0.25 was allowed and predicting no change gives 0.44. That supports a large change's direction, and not its size. The other quantities are unchecked. No measured shift was compared for Ga. No measured shift was compared for Tl.", "limits": "There is no silicon channel, gate metal or fixed charge, and the layer was put at the interface by hand. The potentials have no explicit long-range electrostatics. PET-MAD's energies favour large dipoles more than r²SCAN's do, so it probably exaggerates differences between layers. The slab's free faces can set its gap. The melt's height is fixed by an assumed volume for each oxide, which the added thickness mostly repeats.", "note": "This is one small glass. Its step scatters from glass to glass by 0.6 to 1.2 V, depending on the layer, so only the mean of many is a prediction. A state's shares are as the DFT code divides it among the atoms, and another division would give other shares.", "zero_of_the_shifts": "The blank only adds HfO₂ to HfO₂, which should shift nothing, yet its vacuum step lies 0.26 ± 0.05 V from that of the stack with no layer, for an unknown cause. So the zero of these shifts is unsure by about that much, and those from the blank were mostly more negative than the measured ones.", "threshold_shift_of_all_cells_V": {"mean": -0.435, "standard_error": 0.077, "cells": 125, "mean_from_the_stack_with_no_layer": -0.174}, "r2SCAN": {"vacuum_step_hafnia_less_silica_eV": -1.195, "slab_gap_eV": 4.135, "highest_filled_state_shares": {"O": 0.94, "Si": 0.0, "Hf": 0.03, "Ga": 0.03, "Tl": 0.01}, "lowest_empty_state_shares": {"O": 0.43, "Si": 0.02, "Hf": 0.17, "Ga": 0.15, "Tl": 0.23}, "threshold_shift_V": -0.39, "largest_force_left_eV_per_angstrom": 0.07, "dopants": {"Ga": {"effective_coordination_number": 3.86, "oxygen_bond_angstrom": 1.851, "share_of_its_oxygens_on_Si": 0.47, "share_of_its_oxygens_on_Hf": 0.47}, "Tl": {"effective_coordination_number": 3.35, "oxygen_bond_angstrom": 2.715, "share_of_its_oxygens_on_Si": 0.44, "share_of_its_oxygens_on_Hf": 0.33}}, "Si_O_Si_bridges": 44, "oxygens_on_one_Si": 8, "O_O_bonds": 0}, "structure_from_the_learned_potentials": {"cell_angstrom": [10.5, 10.5, 29.0], "elements": "O O Si O O O O Si O O O Si O O O Si O Si Si O O O O O O O Si O Si Si O O O Si O O Si O Si O Si O O O O Si O O Si O Si O O O O Si O O Si O O Si Si O O Si Si O Si Si O O O Hf O Hf O Hf Hf Hf Hf Hf O O O O O Hf O O O O O O O Hf O Hf O Hf O Hf O O Hf O Hf O Hf O O O Hf O O O O Hf O O O O O Hf O Hf Hf O O O Hf O Hf O O O O Hf O Hf O O O O O Ga Ga O O Ga O Ga O Tl O O Ga O Tl O Ga O", "tags": "011101100111100111110100110110010101000001100110000011000111101100001101111222121222221211121211222122211122121111222122121211211211111122222121111111111111111111", "positions_angstrom": [[8.967, 6.445, 8.413], [10.017, 0.183, 13.039], [2.34, 3.06, 12.012], [4.973, 6.859, 9.91], [9.405, 0.626, 8.299], [9.025, 5.842, 15.231], [9.391, 4.869, 10.586], [9.169, 3.607, 6.544], [5.308, 5.463, 5.586], [7.476, 0.82, 12.863], [7.367, 6.427, 13.191], [7.42, 7.695, 12.138], [3.358, 7.891, 11.824], [7.286, 8.563, 8.177], [1.901, 3.538, 7.826], [0.731, 0.435, 12.06], [8.248, 8.776, 13.017], [2.049, 4.378, 9.224], [9.56, 10.317, 9.654], [2.722, 9.526, 9.885], [4.008, 9.13, 7.666], [3.652, 4.698, 9.361], [6.119, 5.39, 8.018], [0.86, 5.498, 9.087], [4.285, 10.474, 11.696], [8.172, 10.456, 10.504], [3.455, 10.267, 8.662], [8.765, 2.383, 11.075], [3.064, 9.422, 11.452], [6.698, 5.622, 6.466], [3.082, 10.198, 5.504], [0.304, 0.35, 10.511], [2.336, 0.606, 7.838], [8.551, 10.292, 13.512], [7.866, 4.524, 6.119], [1.404, 1.822, 12.418], [9.377, 0.523, 6.673], [7.292, 7.122, 6.111], [1.704, 3.716, 6.224], [3.676, 7.601, 5.371], [1.979, 0.696, 6.243], [1.805, 9.769, 12.381], [5.869, 8.12, 11.99], [3.804, 6.419, 7.55], [4.608, 0.813, 9.184], [1.935, 4.209, 15.005], [6.183, 1.744, 10.884], [8.884, 2.026, 6.22], [8.414, 7.812, 9.088], [9.402, 3.874, 8.13], [4.685, 5.792, 8.741], [0.396, 0.261, 6.095], [1.706, 3.719, 10.675], [2.311, 3.929, 13.405], [2.661, 4.949, 5.661], [9.754, 5.168, 9.034], [0.123, 4.007, 5.862], [9.252, 3.867, 13.164], [7.641, 1.268, 11.294], [4.616, 5.736, 12.34], [7.951, 7.458, 10.63], [7.172, 8.71, 6.543], [8.643, 3.917, 11.67], [3.782, 2.481, 11.465], [8.358, 9.813, 6.174], [4.127, 9.036, 6.05], [3.829, 6.07, 5.968], [2.122, 2.226, 5.667], [4.719, 7.076, 11.493], [4.665, 1.288, 10.784], [5.762, 9.239, 5.877], [9.716, 8.76, 9.27], [7.324, 1.709, 19.57], [7.257, 3.103, 17.954], [5.528, 1.988, 17.775], [3.878, 9.433, 22.095], [0.376, 5.552, 23.575], [2.125, 1.597, 23.198], [3.841, 8.445, 18.453], [7.373, 4.189, 22.105], [5.592, 5.774, 19.427], [2.126, 6.849, 23.203], [9.116, 5.599, 21.623], [7.378, 7.997, 23.629], [9.113, 0.348, 21.612], [0.375, 7.995, 23.625], [3.871, 9.704, 20.01], [0.375, 4.186, 22.1], [2.188, 4.518, 18.103], [0.358, 9.776, 19.965], [9.286, 10.002, 17.856], [5.628, 8.319, 21.814], [5.432, 4.501, 17.626], [2.124, 5.598, 21.619], [2.158, 7.264, 17.976], [0.482, 8.483, 18.394], [7.373, 2.744, 23.627], [7.375, 9.435, 22.095], [9.122, 3.073, 21.811], [9.192, 5.928, 19.496], [9.124, 8.319, 21.811], [0.374, 9.434, 22.096], [7.37, 0.302, 23.569], [0.315, 4.439, 19.967], [7.178, 8.356, 18.356], [0.128, 8.16, 16.256], [9.121, 1.598, 23.197], [5.624, 3.072, 21.813], [2.102, 0.658, 19.489], [5.627, 5.601, 21.621], [10.049, 5.195, 17.693], [5.497, 7.22, 17.988], [0.476, 3.296, 18.201], [0.405, 1.791, 19.717], [3.877, 0.299, 23.568], [2.127, 3.069, 21.808], [0.376, 2.742, 23.62], [9.145, 0.749, 19.461], [5.622, 0.349, 21.609], [3.876, 7.994, 23.625], [7.449, 4.472, 19.508], [2.126, 8.319, 21.811], [0.452, 7.024, 19.86], [5.627, 6.848, 23.208], [7.374, 9.709, 19.902], [3.768, 3.166, 18.208], [5.623, 1.595, 23.198], [9.172, 2.353, 18.037], [3.993, 4.386, 19.905], [0.367, 0.302, 23.568], [5.606, 0.612, 19.45], [2.094, 2.021, 17.867], [2.125, 5.874, 19.54], [9.091, 7.553, 18.312], [0.528, 3.517, 15.611], [3.862, 1.73, 19.685], [7.372, 5.552, 23.585], [9.124, 6.849, 23.207], [3.872, 2.741, 23.627], [3.876, 4.186, 22.102], [2.122, 0.346, 21.615], [7.813, 3.471, 16.077], [3.875, 5.551, 23.577], [5.704, 3.697, 14.26], [5.6, 6.282, 15.272], [5.09, 4.605, 15.724], [7.373, 6.705, 15.113], [3.871, 6.955, 19.853], [7.258, 6.92, 19.802], [0.036, 6.276, 16.201], [8.504, 10.496, 15.085], [9.195, 3.949, 14.977], [2.182, 9.745, 18.05], [3.294, 7.619, 14.843], [1.574, 5.807, 15.223], [7.074, 4.252, 11.593], [6.09, 4.871, 12.937], [5.511, 9.707, 18.007], [5.606, 1.304, 14.809], [7.562, 8.168, 16.228], [9.098, 9.214, 16.182], [3.336, 3.843, 15.851]]}, "structure_after_r2SCAN": {"cell_angstrom": [10.5, 10.5, 29.0], "elements": "O O Si O O O O Si O O O Si O O O Si O Si Si O O O O O O O Si O Si Si O O O Si O O Si O Si O Si O O O O Si O O Si O Si O O O O Si O O Si O O Si Si O O Si Si O Si Si O O O Hf O Hf O Hf Hf Hf Hf Hf O O O O O Hf O O O O O O O Hf O Hf O Hf O Hf O O Hf O Hf O Hf O O O Hf O O O O Hf O O O O O Hf O Hf Hf O O O Hf O Hf O O O O Hf O Hf O O O O O Ga Ga O O Ga O Ga O Tl O O Ga O Tl O Ga O", "tags": "011101100111100111110100110110010101000001100110000011000111101100001101111222121222221211121211222122211122121111222122121211211211111122222121111111111111111111", "positions_angstrom": [[8.967, 6.445, 8.413], [10.117, 0.179, 13.024], [2.435, 2.993, 11.926], [5.024, 6.85, 9.907], [9.405, 0.626, 8.299], [9.23, 5.627, 15.12], [9.423, 4.865, 10.579], [9.169, 3.607, 6.544], [5.308, 5.463, 5.586], [7.594, 0.82, 12.858], [7.572, 6.35, 13.086], [7.514, 7.672, 12.128], [3.447, 7.838, 11.82], [7.286, 8.563, 8.177], [1.901, 3.538, 7.826], [0.822, 0.369, 12.023], [8.354, 8.763, 12.973], [2.046, 4.379, 9.215], [9.611, 10.286, 9.632], [2.769, 9.495, 9.889], [4.008, 9.13, 7.666], [3.644, 4.717, 9.367], [6.119, 5.39, 8.018], [0.86, 5.498, 9.087], [4.347, 10.432, 11.688], [8.246, 10.39, 10.519], [3.455, 10.267, 8.662], [8.856, 2.32, 10.982], [3.136, 9.367, 11.447], [6.698, 5.622, 6.466], [3.082, 10.198, 5.504], [0.377, 0.284, 10.479], [2.336, 0.606, 7.838], [8.656, 10.27, 13.49], [7.866, 4.524, 6.119], [1.548, 1.734, 12.354], [9.377, 0.523, 6.673], [7.292, 7.122, 6.111], [1.704, 3.716, 6.224], [3.676, 7.601, 5.371], [1.979, 0.696, 6.243], [1.865, 9.682, 12.371], [5.948, 8.063, 12.044], [3.804, 6.419, 7.55], [4.608, 0.813, 9.184], [2.155, 4.042, 14.906], [6.266, 1.651, 10.85], [8.884, 2.026, 6.22], [8.414, 7.812, 9.088], [9.402, 3.874, 8.13], [4.685, 5.792, 8.741], [0.396, 0.261, 6.095], [1.728, 3.647, 10.628], [2.482, 3.852, 13.302], [2.661, 4.949, 5.661], [9.754, 5.168, 9.034], [0.123, 4.007, 5.862], [9.469, 3.743, 13.058], [7.729, 1.225, 11.274], [4.732, 5.67, 12.317], [7.972, 7.452, 10.606], [7.172, 8.71, 6.543], [8.746, 3.833, 11.625], [3.881, 2.464, 11.382], [8.358, 9.813, 6.174], [4.127, 9.036, 6.05], [3.829, 6.07, 5.968], [2.122, 2.226, 5.667], [4.812, 7.027, 11.499], [4.741, 1.238, 10.767], [5.762, 9.239, 5.877], [9.741, 8.737, 9.221], [7.621, 1.464, 19.39], [7.55, 2.852, 17.79], [5.816, 1.739, 17.592], [4.203, 9.181, 21.898], [0.701, 5.3, 23.378], [2.45, 1.344, 23.002], [4.16, 8.19, 18.266], [7.698, 3.937, 21.908], [5.904, 5.535, 19.253], [2.451, 6.596, 23.006], [9.441, 5.347, 21.427], [7.703, 7.745, 23.433], [9.439, 0.096, 21.415], [0.701, 7.742, 23.429], [4.189, 9.458, 19.811], [0.7, 3.934, 21.904], [2.484, 4.268, 17.947], [0.686, 9.536, 19.774], [9.654, 9.777, 17.689], [5.954, 8.066, 21.618], [5.711, 4.263, 17.466], [2.45, 5.346, 21.423], [2.47, 7.021, 17.782], [0.793, 8.256, 18.202], [7.698, 2.492, 23.431], [7.7, 9.183, 21.898], [9.447, 2.82, 21.615], [9.499, 5.693, 19.318], [9.45, 8.066, 21.614], [0.7, 9.182, 21.9], [7.695, 0.05, 23.373], [0.62, 4.208, 19.779], [7.49, 8.109, 18.189], [0.398, 7.969, 16.057], [9.446, 1.346, 23.001], [5.949, 2.82, 21.617], [2.41, 0.408, 19.295], [5.952, 5.349, 21.425], [10.317, 4.944, 17.524], [5.819, 6.961, 17.801], [0.773, 3.046, 18.018], [0.725, 1.556, 19.54], [4.202, 0.047, 23.371], [2.452, 2.817, 21.612], [0.701, 2.49, 23.424], [9.459, 0.52, 19.288], [5.948, 0.097, 21.413], [4.201, 7.741, 23.429], [7.753, 4.228, 19.33], [2.451, 8.067, 21.614], [0.758, 6.794, 19.66], [5.952, 6.596, 23.011], [7.71, 9.471, 19.706], [4.063, 2.917, 18.057], [5.949, 1.343, 23.001], [9.47, 2.106, 17.873], [4.306, 4.148, 19.729], [0.693, 0.049, 23.371], [5.91, 0.365, 19.259], [2.402, 1.774, 17.685], [2.426, 5.642, 19.354], [9.4, 7.3, 18.106], [0.781, 3.293, 15.495], [4.168, 1.485, 19.517], [7.698, 5.3, 23.389], [9.45, 6.597, 23.01], [4.198, 2.489, 23.431], [4.201, 3.933, 21.905], [2.448, 0.094, 21.418], [8.071, 3.218, 15.924], [4.201, 5.299, 23.38], [5.899, 3.513, 14.159], [5.846, 6.071, 15.078], [5.311, 4.426, 15.617], [7.613, 6.529, 14.99], [4.185, 6.719, 19.666], [7.572, 6.682, 19.627], [0.236, 6.087, 16.067], [8.641, 10.396, 15.073], [9.44, 3.737, 14.859], [2.504, 9.501, 17.852], [3.383, 7.489, 14.723], [1.777, 5.623, 15.129], [7.172, 4.122, 11.603], [6.206, 4.809, 12.923], [5.83, 9.457, 17.824], [5.66, 1.146, 14.721], [7.854, 7.984, 16.077], [9.38, 9.051, 16.01], [3.564, 3.655, 15.708]]}, "run_times": ["melt and quench of 2 cells with the learned potential PET-MAD, 64 runs (162 atoms): 3,101 to 7,456 s each on 4 vCPUs (AMD EPYC, Intel Xeon).", "r²SCAN relaxation, 126 runs (162 atoms): 112 to 1,014 s each on 16 vCPUs (AMD EPYC, Intel Xeon).", "HSE06 single point, 4 runs (162 atoms): 435 to 557 s each on 16 vCPUs (AMD EPYC)."]}